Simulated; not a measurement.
{"formula": "AgV2S4", "space_group": "P3m1", "property": "a calculation that gave no result", "of": {"calculation": "magnetocrystalline anisotropy", "settings": {"functional": "r2SCAN", "self-consistent": false}}, "method": {"name": "magnetocrystalline anisotropy, for the crystal as relaxed in r²SCAN+rVV10", "program": "dft"}, "notes": ["The remaining notes are on the crystal's structure and ground state.", "Without a U, r²SCAN+rVV10 can turn an insulating sulfide or selenide with moments into a metal, as r²SCAN did GaV₄S₈ in our tests, though most such metals had no gap in HSE06 either.", "r²SCAN+rVV10 can give a metal moments that are too large, or that the real one lacks, and can choose the wrong order."], "caution": "The crystal's structure or ground state is in some doubt; see the notes after the results.", "structure": {"cell": {"a": 3.227, "c": 13.176}, "sites": [["Ag", "1a", 0, 0, 0], ["V", "1a", 0, 0, 0.2622], ["V", "1b", "1/3", "2/3", 0.7069], ["S", "1a", 0, 0, 0.5989], ["S", "1a", 0, 0, 0.8168], ["S", "1b", "1/3", "2/3", 0.15], ["S", "1b", "1/3", "2/3", 0.3702]], "relaxed_in": "r²SCAN+rVV10", "starting_structure": "a calculated one, made by putting other elements into a structure from the Materials Project or the Crystallography Open Database and relaxing it with the learned potential PET-OMat"}, "ground_state": {"method": "r²SCAN+rVV10", "program": "dft", "energy_above_hull_meV_per_atom": 36, "magnetic_order": "antiferromagnetic"}, "notes_on_the_results": {"notes": ["The anisotropy is not settled, since the spins' response to spin–orbit coupling comes out unstable. An unstable response may be the method's fault, or the calculated collinear order may be no minimum.", "The remaining notes are on the crystal's structure and ground state.", "In its magnetic order, a distortion strains the crystal by up to 0.6% and shifts atoms by up to 0.05 Å, which is averaged out in the structure that is given."]}, "run_times": {"this_calculation": ["r²SCAN single point with force-theorem magnetic anisotropy, stopped by an error, 3 runs (14 atoms, 180 k-points, spin-polarised): 2.8 to 8.1 min each on 16 vCPUs (Intel Xeon), summing to 14 min."]}}